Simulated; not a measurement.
{"formula": "CsZnGaAs2", "space_group": "C2/m", "property": "orbital make-up of the electronic states", "method": {"name": "r²SCAN+rVV10, with Löwdin's projections of the states", "program": "our DFT code", "known_error": "In our tests on 61 crystals, our DFT code and VASP agreed within 0.05 eV on a centre and 1 point on a share nine times in ten, but another choice of orbitals often changes a share by 10 to 60% of itself, and typically moves a centre by 0.1 eV, or by 0.3 for an early metal's d and 0.7 for a metal's p."}, "notes": ["Our DFT code projects the states on free atoms' orbitals, made orthogonal by Löwdin's method, and our own script averages over energy, so counts and shares are approximate.", "A shell's centre is the mean energy of the middle 80% of its filled states, over all its element's atoms, and its marks are the means around their 10% and 90% points. Its count includes its share of the bonds, so a formally empty shell has one too.", "In our tests against measurement (in arXiv:1505.05245 and arXiv:2007.11150), r²SCAN put the d states of Zn and Cd 1.6 to 3.2 eV too high.", "Energies are from the valence-band top, and states are counted down to −17 eV. A shell may have gaps between its marks, so its centre is a mean and needn't be a level. Weight in a distant band can pull a mark far out, and the centre too.", "The shares of the highest filled and the lowest empty state are means over any states that are degenerate with them. Those within 0.3 eV can differ, since a flatter band nearby can outweigh that state.", "The empty d shell of Cs isn't projected on, so the other atoms' shares take in part of that weight.", "These states are calculated without spin–orbit coupling, which would split Cs 5p."], "caution": "Some of these results are doubtful; see the notes after them.", "structure": {"cell": {"a": 13.335, "b": 4.103, "c": 10.227, "beta": 98.3}, "sites": [["Cs", "4i", 0.1518, 0, 0.1574], ["Zn", "4i", 0.1775, 0, 0.5692], ["Ga", "4i", 0.4496, 0, 0.3309], ["As", "4i", 0.1169, 0, 0.7914], ["As", "4i", 0.3725, 0, 0.5587]], "relaxed_in": "r²SCAN+rVV10", "starting_structure": "a calculated one from the Alexandria database"}, "values": {"filled_shells": {"Cs 5p": {"electrons_per_atom": 5.9, "centre_eV": -9.43, "lower_mark_eV": -9.9, "upper_mark_eV": -9.1}, "Zn 3d": {"electrons_per_atom": 10.0, "centre_eV": -7.31, "lower_mark_eV": -7.6, "upper_mark_eV": -6.9}, "Ga 4s": {"electrons_per_atom": 1.1, "centre_eV": -7.13, "lower_mark_eV": -12.0, "upper_mark_eV": -4.0}, "Ga 4p": {"electrons_per_atom": 1.9, "centre_eV": null, "lower_mark_eV": null, "upper_mark_eV": -1.7}, "As 4s": {"electrons_per_atom": 1.6, "centre_eV": -10.57, "lower_mark_eV": -12.2, "upper_mark_eV": -5.1}, "As 4p": {"electrons_per_atom": 4.2, "centre_eV": -2.56, "lower_mark_eV": -6.2, "upper_mark_eV": -0.8}}, "shares_within_0.3_eV_of_the_valence_band_top_percent": {"As 4p": 91, "Zn 3d": 3, "Ga 4p": 1, "the rest": 4}, "shares_within_0.3_eV_of_the_conduction_band_bottom_percent": {"Ga 4s": 28, "As 4p": 22, "Ga 4p": 7, "As 4s": 3, "the rest": 40}, "shares_of_the_highest_filled_state_percent": {"As 4p": 94, "Zn 3d": 3, "the rest": 3}, "shares_of_the_lowest_empty_state_percent": {"Ga 4s": 30, "As 4p": 21, "Ga 4p": 5, "As 4s": 3, "the rest": 41}}, "ground_state": {"method": "r²SCAN+rVV10", "program": "our DFT code", "energy_above_hull_meV_per_atom": 54, "magnetic_order": "none"}, "notes_on_the_results": {"notes": ["Part of Ga 4p lies far down, among the s bands, which pull its lower mark down to −11.3 eV, and can pull its centre too, which comes out at −5.22 eV, so neither is given as a value.", "The highest energy at which Cs 5p holds most of the states is −9.08 eV, and the next band begins 1.25 eV above that.", "The rest of the states lies in shells that aren't named, such as most elements' outer s, or in no orbital, as between the atoms. At the conduction-band bottom it is so large that the named shells are a poor description. Most metals' empty p shells aren't projected on, so their neighbours' counts and shares take in part of that weight.", "The remaining notes are on the crystal's structure and ground state.", "The crystal lies 54 meV per atom above another structure of this formula, one from our own calculations in space group P2_1/c.", "At its size, the gap in r²SCAN+rVV10 is typically 20 to 40% too narrow, by our tests, and can be under half the real one."]}, "run_times": {"this_property": ["Our DFT code, r²SCAN+rVV10 single point with density of states (10 atoms, 192 k-points, 1,176-point k-mesh for the density of states): 84 s on 16 vCPUs (Intel Xeon)."]}}